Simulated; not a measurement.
{"formula": "Ti3PtC2", "space_group": "P6_3/mmc", "property": "relaxed structure and formation energy", "method": {"name": "r²SCAN", "program": "dft", "known_error": "On alloys and other crystals with few anions or none in our tests, it missed measured formation enthalpies by 0.05 eV per atom and volumes by 1.5% on average. Its competing phases and elements may have used any of our builds. Put on one zero, their energies agreed within 0.13 meV per atom in nine of ten, but about one magnetic run in fifty ended in another state."}, "notes": ["A learned potential took the relaxation's first steps, and DFT finished it. No distortion of lower symmetry was looked for, except any that an order of spins or orbitals brings, so the crystal may be unstable against one.", "The values with spin–orbit coupling rest on a further run, with no atom moved. All the others leave it out.", "The hull is built from a list of measured and predicted phases of these elements, in the same method. Most of those were relaxed by a learned potential and then loosely by DFT, which in a few left the potential's cell as it was.", "In our tests the cohesive energies of 22 transition metals missed by 0.4 eV per atom on average, and a compound carries its elements' errors in proportion.", "The states at the Fermi level are averaged over about 0.1 eV.", "A label such as Ti1 counts that element's sites, in the structure's order.", "The formation energy is relative to ω-Ti (lower in r²SCAN than its usual form), fcc Pt and graphite.", "Our list of phases has no other structure of this formula, so none was compared."], "structure": {"cell": {"a": 3.041, "c": 18.176}, "sites": [["Ti", "2a", 0, 0, 0], ["Ti", "4f", "1/3", "2/3", 0.1332], ["Pt", "2b", 0, 0, 0.25], ["C", "4f", "1/3", "2/3", 0.5713]], "relaxed_in": "r²SCAN", "before_relaxation": {"source": "a calculated one, made by putting other elements into a structure from the Materials Project or the Crystallography Open Database and relaxing it with the learned potential PET-OMat", "space_group": "P6_3/mmc", "cell": {"a": 3.048, "c": 18.286}, "sites": [["Ti", "2a", 0, 0, 0], ["Ti", "4f", "1/3", "2/3", 0.1321], ["Pt", "2b", 0, 0, 0.25], ["C", "4f", "1/3", "2/3", 0.571]]}}, "values": {"formation_energy_eV_per_atom": -0.958, "energy_above_hull_meV_per_atom": 36, "cohesive_energy_eV_per_atom": 6.79, "band_gap_eV": 0.0, "states_at_fermi_level_per_eV_per_atom": 0.58, "unenhanced_sommerfeld_coefficient_mJ_per_K2_per_mol_of_atoms": 1.37, "density_g_per_cm3": 8.27, "volume_Å3_per_atom": 12.13, "magnetic_order": "none", "formation_energy_with_spin_orbit_eV_per_atom": -0.954, "band_gap_with_spin_orbit_eV": 0.0, "states_at_fermi_level_with_spin_orbit_per_eV_per_atom": 0.55, "dimensions_of_bonding": 3, "is_polar": false, "nearest_neighbours_Å": {"Ti–C": 2.09, "Ti–Pt": 2.75}, "neighbours": {"Ti1": "6 C at 2.18 Å and 12 Ti (6 at 2.99 and 6 at 3.04 Å) [TiC₆ octahedron]", "Ti2": "3 C at 2.09 Å, 3 Pt at 2.75 Å and 9 Ti (3 at 2.99 and 6 at 3.04 Å)", "Pt": "6 Ti at 2.75 Å and 6 Pt at 3.04 Å [anticuboctahedron]", "C": "6 Ti (3 at 2.09 and 3 at 2.18 Å) [CTi₆ octahedron]"}, "lowest_mixture_of_other_formulas": [{"formula": "Ti6C5", "space_group": "C2/m", "share_of_atoms": 0.733, "formation_energy_eV_per_atom": -0.984, "structure_is_from": "Alexandria"}, {"formula": "Ti3Pt5", "space_group": "Ibam", "share_of_atoms": 0.267, "formation_energy_eV_per_atom": -1.021, "structure_is_from": "the Materials Project"}], "energy_above_that_mixture_meV_per_atom": 36}, "notes_on_the_results": {"notes": ["Through its 6 C, Ti1 shares edges with 12 Ti, and corners with 6 Ti (Ti–C–Ti 176°). Through its 3 C, Ti2 shares edges with 3 Ti, and corners with 9 Ti (Ti–C–Ti 94 to 176°). That count leaves out Pt.", "No lower state came from starting with parallel or opposed spins. The first, coarse run had moments, which died in the relaxation."]}, "run_times": {"relaxation_and_ground_state": ["r²SCAN single point, 9 runs (12 atoms): from 9 s (288 k-points, light settings) to 25 s (288 k-points, spin-polarised, light settings) on 4 vCPUs (AMD EPYC), summing to 2.6 min.", "r²SCAN single point, 2 runs (24 atoms, 144 k-points, spin-polarised, light settings): 19 to 21 s each on 16 vCPUs (AMD EPYC).", "r²SCAN relaxation, 3 runs (12 atoms): from 11 s (768 k-points, 4 steps) to 16 s (288 k-points, spin-polarised, 5 steps) on 16 vCPUs (AMD EPYC), summing to 39 s.", "r²SCAN single point with band energies (12 atoms, 507 k-points, bands at 162 k-points): 9 s on 16 vCPUs (AMD EPYC).", "r²SCAN single point with density of states (12 atoms, 200 k-points, 1,600-point k-mesh for the density of states): 19 s on 4 vCPUs (AMD EPYC).", "r²SCAN+SOC single point with density of states (12 atoms, 200 k-points, 1,600-point k-mesh for the density of states): 22 s on 16 vCPUs (AMD EPYC).", "Together these used 41 vCPU-minutes."]}}